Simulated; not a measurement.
{"formula": "ZnIrCl6", "space_group": "C2", "property": "plasma frequency and Fermi velocity", "method": {"name": "r²SCAN+rVV10", "program": "The DFT code and BoltzTraP2 26.3.1", "known_error": "In our tests on 28 metals, its plasma frequencies missed the measured ones by 13% in the median and were mostly too high, most of all in the magnets Fe and FeSn, at 1.7 and 2.6 times the measured."}, "notes": ["BoltzTraP2 interpolated the bands from 968 irreducible k-points. The sums over the Fermi surface are at 300 K, without spin–orbit coupling. The plasma frequency is Drude's, unscreened. All electrons are taken to have one mean free path λ, which isn't calculated. Correlations that make electrons heavier are left out.", "These are the figures of the magnetic order that is given, and can change much with that order.", "The remaining notes are on the crystal's structure and ground state.", "Without a U, r²SCAN+rVV10 can turn an insulating oxide or halide with moments into a metal.", "The magnetic orders were compared without spin–orbit coupling, which is strong on Ir, and can change which is lowest.", "r²SCAN+rVV10 can give a metal moments that are too large, or that the real one lacks, and can choose the wrong order."], "caution": "The crystal's structure or ground state is in some doubt; see the notes after the results.", "structure": {"cell": {"a": 6.066, "b": 10.506, "c": 5.975, "beta": 109.77}, "sites": [["Zn", "2a", 0, 0, 0], ["Ir", "2a", 0, 0.3322, 0], ["Cl", "4c", 0.2278, 0.1732, 0.2391], ["Cl", "4c", 0.2365, 0.3363, 0.766], ["Cl", "4c", 0.2414, 0.4871, 0.2375]], "relaxed_in": "r²SCAN+rVV10", "starting_structure": "a calculated one from the Open Quantum Materials Database"}, "values": {"plasma_frequency_eV": 1.07, "rms_fermi_velocity_1e5_m_per_s": 1.29, "resistivity_times_mean_free_path_1e-16_ohm_m2": 59.8, "lowest_plasma_frequency_eV": 0.94, "highest_plasma_frequency_eV": 1.17, "resistivity_times_mean_free_path_along_best_axis_1e-16_ohm_m2": 52.3, "resistivity_times_mean_free_path_along_worst_axis_1e-16_ohm_m2": 77.8, "spin_polarisation_of_current_percent": -100}, "ground_state": {"method": "r²SCAN+rVV10", "program": "dft", "energy_above_hull_meV_per_atom": 0, "magnetic_order": "ferromagnetic"}, "notes_on_the_results": {"notes": ["The plasma frequency is 1.17 eV at 5° from c, 1.08 along b and 0.94 at 5° from the normal to the bc plane, with a root mean square of 1.07.", "The resistivity times λ is 52.3 × 10⁻¹⁶ Ω m² along c, 55.1 along b and 77.8 normal to the bc plane, with a harmonic mean of 59.8.", "The mean plasma frequency is 0.04 eV for the majority spin and 1.07 eV for the minority spin, which add in squares. In these sums the two spins have 0.00 and 0.59 states per eV and atom. With one relaxation time, the current's spin polarisation is 100%, in favour of the minority spin.", "The remaining notes are on the crystal's structure and ground state.", "Spin–orbit coupling takes the ground state's density of states at the Fermi level from 0.59 to 0.36 per eV per atom. So large a change may come from a sharp peak, and is then unreliable."]}, "run_times": {"this_property": ["r²SCAN+rVV10 single point with band energies, 6 runs (8 atoms, 640 k-points, spin-polarised): from 56 s (bands at 320 k-points) to 98 s (bands at 366 k-points) on 16 vCPUs (Intel Xeon), summing to 7.7 min.", "BoltzTraP2, band interpolation and Boltzmann transport, 3 runs (8 atoms): from 4 s (5 bands, 150 irreducible k-points) to 7 s (6 bands, 968 irreducible k-points) on 4 vCPUs (AMD EPYC), summing to 16 s.", "Together these used 2.1 vCPU-hours."]}}